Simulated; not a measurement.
{"film": "amorphous MgAl₂O₄", "guest": "Fe", "charge": "+2", "method": "Plane-wave PAW DFT in our DFT code, at Γ, in fixed periodic cells with one added atom of the guest. Many starts were proposed by a learned potential, and r²SCAN found every structure here, with a cutoff of 330 eV, coarse grids and a held total spin. Energies are single points at those structures, with a free spin and the program's search for lower electronic states, in r²SCAN, r²SCAN+rVV10 and PBEsol at 570 eV, and in HSE06 and DD-PBE0 at 510 eV. (The cutoffs are smooth, and the program's warnings quote their upper ends, 10% higher.) Another method may prefer another site, spin or path than r²SCAN's. DD-PBE0 is PBE0 with 1/ε∞ of exact exchange, here 0.36. A full shell with a wide gap was tested for a magnetic state only in r²SCAN. There is no spin–orbit coupling, and no thermal or zero-point term. A cell's highest filled and lowest empty Kohn–Sham levels are given where they lie at the guest, shifted for its images, which can put them outside the gap.", "cells": "The film is modelled by 6 periodic cells, with no surface, which were chosen from 8 for a low energy and a wide gap. First the learned potential PET-MAD-S 1.6 quenched them from the melt at a median rate of about 60 K/ps, with springs to keep hot anions from pairing. r²SCAN, in an earlier build of our DFT code, then aged each by keeping whichever of over 100 local disturbances lowered it, and r²SCAN+rVV10 relaxed it to zero stress. This record uses 2 of them.", "check_against_measurements": "This film and charge haven't been checked. In the method's main check, which it missed, singly charged ions' barriers in SiO₂ and As₂Se₃ were about a quarter too low. Six looser comparisons were from 56% too low to 31% too high, and four disputed or doubtful measurements were missed by factors of 2 to 9.", "known_errors": "Cells' barriers scatter by a median 21% of their mean. A missed chain leaves a barrier too high, and a missed site too low. Searched twice as hard from another seed, 11 barriers under 2.8 eV moved by a mean of 7% (37% at worst). Higher ones are usually too high: 11 moved by a mean of 12% (39% at worst), mostly downwards. The RPA, at r²SCAN's structures, differed from 113 full shells' barriers by a mean of 4%, and VASP's r²SCAN from 14 barriers by 1%. In cells four times as large, 9 barriers at charge +1 moved by a mean of 1.4%, and 3 other saddles weren't found again. Real films have rarer and deeper traps, and other defects, than a few small cells do.", "film_alone": {"atoms_in_a_cell": {"Al": 30, "Mg": 15, "O": 60}, "density_g_per_cm3": 3.11, "r²SCAN_permittivity_at_Γ_as_a_median_of_three_cells": {"static": 8.49, "optical": 2.79}, "gap_at_Γ_eV": {"r²SCAN": 4.29, "r²SCAN+rVV10": 4.22, "PBEsol": 3.54, "HSE06": 5.33, "DD-PBE0": 7.17}}, "definitions": "A cell's barrier is the highest top on the lowest chain of hops found that takes the guest from its lowest site to a site at least 10 Å away, and counts from the lowest site. The search, in r²SCAN, pulled the guest from the low sites in many directions, ran elastic bands between some of them, converged the saddles that mattered, and relaxed to both sides of each. The other methods were run only at the first site and r²SCAN's one or two highest tops, so they can miss their own highest. It's that atom's own barrier, with no field and no other defect. The charge is the whole cell's, and the barrier has no correction for its images. The film's strain energy is that of its atoms as they stand, with the guest taken away, over the untouched film. Its lasting change compares the last site with the first, each emptied and relaxed. Two of the film's atoms count as bonded up to 0.33 Å over their covalent radii's sum, unless both are Si, Ge, B or P and they share two or more N, O or C neighbours. A bond is listed as broken or made only if their distance also changes by over 0.5 Å, and a metal's contacts with metals, Si or Ge aren't listed.", "this_charge's_mean_energy_over_the_stablest_at_mid-gap_eV": {"r²SCAN": 0.0, "HSE06": 0.0}, "mean_barrier_eV": {"r²SCAN": 2.26, "r²SCAN+rVV10": 2.27, "PBEsol": 2.22, "HSE06": 2.22, "DD-PBE0": 2.2}, "methods_spread_percent_of_r²SCAN's": 3, "methods_agree_on_the_cells'_order": false, "rates": {"about": "log₁₀ of the rate a second of such a move, from each method's mean barrier, with an assumed prefactor of 10¹³ a second, no field, and the film and the charge unchanged. An error of 0.2 eV is 1.5 powers of ten at 400 °C.", "100 °C": {"r²SCAN": -17.5, "r²SCAN+rVV10": -17.7, "PBEsol": -17.0, "HSE06": -17.0, "DD-PBE0": -16.7, "r²SCAN's_slowest_and_fastest_cells": [-18.1, -17.0]}, "400 °C": {"r²SCAN": -3.9, "r²SCAN+rVV10": -4.0, "PBEsol": -3.6, "HSE06": -3.6, "DD-PBE0": -3.5, "r²SCAN's_slowest_and_fastest_cells": [-4.2, -3.6]}}, "by_cell": {"cell 1": {"search": "3 paths that a learned potential proposed, 213 pulls and 9 bands met 88 sites and 24 converged saddles, in 7,355 force calls, of which the last 3,801 gained little or nothing.", "barrier_eV": {"r²SCAN": 2.22, "r²SCAN+rVV10": 2.26, "PBEsol": 2.3, "HSE06": 2.11, "DD-PBE0": 2.0}, "r²SCAN": {"lowest_site": {"film's_bonds_changed": {"broken": {"Mg–O": 4}, "made": {"Mg–O": 3}}, "neighbours_Å": "O 1.92, O 1.95, O 2.12, O 2.15", "guest's_Bader_charge_e": 1.38, "cell's_moment_μB": 4.0, "guest's_Hirshfeld_moment_μB": 3.56, "highest_filled_level": {"over_the_film's_valence_edge_eV": 1.34, "share_on_the_guest": 0.88}, "lowest_empty_level": {"over_the_film's_valence_edge_eV": 3.04, "share_on_the_guest": 0.85}, "film's_strain_energy_eV": 3.86, "atoms_within_3.6_Å_of_the_guest_xyz": "O -0.87 -1.25 1.16; O -0.14 1.62 -1.07; O 0.62 -1.10 -1.71; O 1.36 0.98 1.35; O -2.16 -1.03 -1.70; Al -0.72 -0.60 -2.83; Al 2.73 -0.14 1.28; Mg -2.06 -0.03 2.20; Mg -1.22 2.74 0.54; O -1.16 1.75 2.28; Al 2.40 -0.68 -1.88; O 3.18 -0.24 -0.39; O -2.66 1.77 -0.48; O 2.20 -1.76 1.65; Al 0.50 1.32 3.01; Al -1.72 2.09 -1.97; Al -0.98 -2.98 1.27; Al 1.07 2.99 -1.48; Al 1.88 2.78 1.05; Mg 0.22 -3.08 -1.71; O 2.57 2.37 -0.62; O 0.60 -0.39 3.47"}, "highest_top": {"distance_from_the_lowest_site_Å": 4.8, "film's_bonds_changed_since_then": {"broken": {"Mg–O": 8}, "made": {"Mg–O": 8}}, "neighbours_Å": "O 1.88, O 2.01, O 2.02", "guest's_Bader_charge_e": 1.34, "cell's_moment_μB": 4.0, "guest's_Hirshfeld_moment_μB": 3.56, "highest_filled_level": {"over_the_film's_valence_edge_eV": 0.48, "share_on_the_guest": 0.86}, "lowest_empty_level": {"over_the_film's_valence_edge_eV": 2.2, "share_on_the_guest": 0.8}, "film's_strain_energy_eV": 4.11, "atoms_within_3.6_Å_of_the_guest_xyz": "O -0.52 0.93 -1.55; O 0.75 0.56 1.78; O -0.80 -1.63 0.86; Mg 0.51 2.44 -0.99; O 2.40 -0.04 -1.22; Mg 0.54 -1.29 2.39; O -0.77 2.63 0.61; O -2.67 0.84 0.11; Al -0.40 1.87 2.15; Al 1.83 -1.59 -1.74; O 0.21 -1.61 -2.54; Al -0.54 -0.05 -3.03; Al -0.36 -3.08 -0.10; O 1.30 -2.82 -0.49; Al -2.05 2.42 -0.72; Al -2.51 -1.91 1.50; O 1.95 2.98 0.07; O -2.68 -1.02 -2.12"}, "hops": [{"top_eV": 1.84, "neighbours_at_the_top_Å": "O 1.93, O 1.96, O 1.99, O 2.01, Mg 2.59", "next_site_eV": 1.1, "neighbours_there_Å": "O 1.86, O 1.95, O 2.02, O 2.07", "guest_moves_Å": 2.5, "film's_largest_move_Å": 3.5, "lesser_sites_passed": 3}, {"top_eV": 2.22, "neighbours_at_the_top_Å": "O 1.88, O 2.01, O 2.02", "next_site_eV": 0.55, "neighbours_there_Å": "O 1.93, O 1.98, O 2.04, O 2.07, O 2.52", "guest_moves_Å": 4.0, "film's_largest_move_Å": 1.4}, {"top_eV": 2.02, "neighbours_at_the_top_Å": "O 1.79, O 1.93, O 2.01, O 2.50, O 2.56, O 2.56", "next_site_eV": 0.07, "neighbours_there_Å": "O 1.98, O 2.04, O 2.05, O 2.06", "guest_moves_Å": 4.5, "film's_largest_move_Å": 0.7, "lesser_sites_passed": 2}], "film's_bonds_changed_at_the_end": {"broken": {"Mg–O": 3}, "made": {"Mg–O": 3}}, "lasting_change_in_the_film_eV": -1.6}}, "cell 2": {"search": "16 paths that a learned potential proposed, 503 pulls and 23 bands met 188 sites and 49 converged saddles, in 17,329 force calls, of which the last 3,866 gained little or nothing. It had gone on from a lower site that was found after it first ended.", "barrier_eV": {"r²SCAN": 2.3, "r²SCAN+rVV10": 2.28, "PBEsol": 2.13, "HSE06": 2.32, "DD-PBE0": 2.4}, "r²SCAN": {"lowest_site": {"film's_bonds_changed": {"broken": {"Al–O": 3, "Mg–O": 5}, "made": {"Al–O": 2, "Mg–O": 6}}, "neighbours_Å": "O 1.95, O 2.00, O 2.10, O 2.14, O 2.43", "guest's_Bader_charge_e": 1.34, "cell's_moment_μB": 4.0, "guest's_Hirshfeld_moment_μB": 3.55, "highest_filled_level": {"over_the_film's_valence_edge_eV": 1.64, "share_on_the_guest": 0.85}, "lowest_empty_level": {"over_the_film's_valence_edge_eV": 3.4, "share_on_the_guest": 0.5}, "film's_strain_energy_eV": 4.09, "atoms_within_3.6_Å_of_the_guest_xyz": "O -0.72 0.10 -1.81; O 1.47 0.88 1.03; O -1.89 -0.63 0.67; O 1.80 -1.08 -0.41; O -0.99 1.69 1.44; Mg -0.77 -1.88 1.98; Al -2.53 1.14 0.66; Al -1.05 1.81 -1.94; Mg 0.60 2.68 0.86; O 0.31 2.70 -1.16; Al 3.02 0.23 0.48; O 0.28 -3.01 0.65; Al 1.92 -2.21 1.03; Mg 1.19 0.23 2.89; O -2.41 2.18 -0.83; Al 2.03 -1.74 -2.02; O -0.76 -0.28 3.31; Mg -1.12 -1.50 -2.85; O 1.21 -1.84 2.61; O 0.49 -2.60 -2.24"}, "highest_top": {"distance_from_the_lowest_site_Å": 8.3, "film's_bonds_changed_since_then": {"broken": {"Al–O": 5, "Mg–O": 10}, "made": {"Al–O": 5, "Mg–O": 12}}, "neighbours_Å": "O 1.83, O 1.86, O 2.21", "guest's_Bader_charge_e": 1.35, "cell's_moment_μB": 4.0, "guest's_Hirshfeld_moment_μB": 3.56, "highest_filled_level": {"over_the_film's_valence_edge_eV": 0.52, "share_on_the_guest": 0.9}, "lowest_empty_level": {"over_the_film's_valence_edge_eV": 2.22, "share_on_the_guest": 0.75}, "film's_strain_energy_eV": 4.69, "atoms_within_3.6_Å_of_the_guest_xyz": "O -1.27 -0.08 -1.31; O 1.61 0.32 0.88; O -0.32 -1.34 1.73; Al 1.22 -0.65 2.28; O 0.28 -2.63 -1.06; Al -2.79 0.54 -0.69; O 1.00 -0.78 -2.64; Al -0.73 -1.49 -2.43; O -0.19 3.00 -0.21; O -1.36 1.03 2.76; Mg 2.03 0.95 -2.37; O -3.20 -0.10 0.88; Al 1.83 -2.15 -1.81; Al 3.07 1.29 0.58; Mg -2.18 -0.84 2.47; O 2.57 2.20 -0.84; O 2.97 -1.81 -0.55"}, "hops": [{"top_eV": 1.53, "neighbours_at_the_top_Å": "O 1.89, O 1.97, O 2.02, O 2.27", "next_site_eV": 0.73, "neighbours_there_Å": "O 1.95, O 2.06, O 2.07, O 2.08, O 2.32", "guest_moves_Å": 1.9, "film's_largest_move_Å": 2.1, "lesser_sites_passed": 1}, {"top_eV": 2.0, "neighbours_at_the_top_Å": "O 2.05, O 2.05, O 2.18, O 2.20, O 2.21, O 2.41", "next_site_eV": 1.35, "neighbours_there_Å": "O 2.01, O 2.02, O 2.09, O 2.16, O 2.26", "guest_moves_Å": 0.7, "film's_largest_move_Å": 1.9, "lesser_sites_passed": 2}, {"top_eV": 2.1, "neighbours_at_the_top_Å": "O 1.95, O 1.95, O 2.08, O 2.30", "next_site_eV": 0.96, "neighbours_there_Å": "O 1.90, O 1.98, O 2.08, O 2.16", "guest_moves_Å": 2.2, "film's_largest_move_Å": 1.5}, {"top_eV": 2.0, "neighbours_at_the_top_Å": "O 1.90, O 1.96, O 2.34", "next_site_eV": 0.86, "neighbours_there_Å": "O 2.00, O 2.03, O 2.09, O 2.29, O 2.32", "guest_moves_Å": 4.2, "film's_largest_move_Å": 2.2, "lesser_sites_passed": 6}, {"top_eV": 2.17, "neighbours_at_the_top_Å": "O 1.86, O 1.96, O 2.26, O 2.34, Al 2.57", "next_site_eV": 1.45, "neighbours_there_Å": "O 1.91, O 1.91, O 1.93, Mg 2.97", "guest_moves_Å": 4.7, "film's_largest_move_Å": 2.0, "lesser_sites_passed": 4}, {"top_eV": 2.3, "neighbours_at_the_top_Å": "O 1.83, O 1.86, O 2.21", "next_site_eV": 1.03, "neighbours_there_Å": "O 2.00, O 2.00, O 2.11, O 2.11, O 2.32", "guest_moves_Å": 3.3, "film's_largest_move_Å": 2.1, "lesser_sites_passed": 3}], "film's_bonds_changed_at_the_end": {"broken": {"Al–O": 3, "Mg–O": 7}, "made": {"Al–O": 5, "Mg–O": 9}}, "lasting_change_in_the_film_eV": -0.95}}}, "run_times": ["further relaxations at one charge, in r²SCAN at the searches' cutoff, in our DFT code, 2 runs (106 atoms): 122 to 135 s each on one H100.", "a stretch of the search for hops, in r²SCAN at the searches' cutoff, in our DFT code, 6 runs (106 atoms): 773 to 1,707 s each on one H100.", "searches for saddles and their ends with a learned potential, and not DFT, 6 runs (106 atoms): 193 to 495 s each on one shared H100.", "saddles from proposed paths, in r²SCAN at the searches' cutoff, in our DFT code, 3 runs (106 atoms): 128 to 220 s each on one H100.", "single points in r²SCAN, with the search for lower states, in our DFT code, 8 runs (105 to 106 atoms): 71 to 1,160 s each on 8 vCPUs (AMD EPYC 9755).", "single points in r²SCAN, then r²SCAN+rVV10, then PBEsol, with the search for lower states, in our DFT code, 5 runs (106 atoms): 202 to 444 s each on 8 vCPUs (AMD EPYC 9755).", "single points in HSE06, then DD-PBE0, with the search for lower states, in our DFT code, 5 runs (106 atoms): 30 to 67 s each on one H100.", "relaxations of the film with the guest taken out, in r²SCAN at the searches' cutoff, in our DFT code, 3 runs (105 atoms): 143 to 279 s each on 4 vCPUs (AMD EPYC 9755).", "bands that could complete a lower chain, in r²SCAN at the searches' cutoff, in our DFT code, 2 runs (106 atoms): 40 to 97 s each on one H100."]}